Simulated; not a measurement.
{"formula": "Ba2UMoO6", "space_group": "Fm-3m", "property": "magnetic ordering temperature, exchange couplings and magnons", "method": {"name": "r²SCAN+U (U = 1 eV on uranium and 2.7 eV on Mo) fit to collinear orders' energies, with a classical Monte Carlo", "program": "The DFT code and UppASD 6.0.2", "known_error": "On oxides and fluorides with a U it was mostly too low, and came within a quarter of the measured ordering temperature for 7 of 9 in our first test but only 1 of 11 in a second, where it gave 0.1 to 2 times the measured one, and it was far too high for a ferromagnetic iodide."}, "notes": ["The couplings are from the energies of collinear orders, with the relaxed crystal held. 11 runs were made, in cells of up to 20 atoms. The k-meshes have 32 to 64 points.", "The Curie–Weiss temperature is much rougher than an ordering temperature, and can have the wrong sign where couplings compete.", "With a U the couplings and magnons may still be too strong. Classical spins order too low, which can hide that in the temperature.", "The remaining notes are on the crystal's structure and ground state.", "The ground state's moments on uranium are the spins alone, without the orbital moments that spin–orbit coupling brings. The real moments on uranium, and their order, may be quite different, or they may vanish.", "The gap in r²SCAN+U may be too narrow, but a U on Mo or W can also open a gap in a crystal that is really a metal.", "r²SCAN+U can choose the wrong magnetic order, or give one to a crystal that really has none."], "caution": "The crystal's structure or ground state is in some doubt; see the notes after the results.", "values": {"neel_temperature_K": null}, "structure": {"cell": {"a": 8.518}, "sites": [["Ba", "8c", 0.25, 0.25, 0.25], ["U", "4a", 0, 0, 0], ["Mo", "4b", 0.5, 0.5, 0.5], ["O", "24e", 0.2516, 0, 0]], "relaxed_in": "r²SCAN+U (U = 1 eV on uranium and 2.7 eV on Mo)", "starting_structure": "a calculated one from the Alexandria database"}, "ground_state": {"method": "r²SCAN+U", "program": "dft", "energy_above_hull_meV_per_atom": 0, "magnetic_order": "antiferromagnetic"}, "notes_on_the_results": {"notes": ["Because of the f moments of U, none of the figures below is given as a value.", "They are fitted to E = −Σ J e·e over pairs of unit vectors, so a positive J favours parallel spins. There are 6 couplings, out to 8.5 Å, which take in those of longer bonds. Of the couplings, 1 is too small to tell from none, and taken as none. The fit misses the energies by 0.01 meV per spin, where those energies span 14 meV per spin. The spins are U 1.0 and Mo 3.0 μB, by the orders' net moments. Spin–orbit coupling is left out, and the functional describes the f moments of U badly, so what follows may be far from the truth.", "The chief couplings in meV, each with the first atom's number of such neighbours and how their spins lie: U–Mo +1.00 (6 at 4.26 Å, 33% opposed), +0.01 (8 at 7.38 Å, opposed); Mo–Mo −2.50 (12 at 6.02 Å, 67% opposed), +0.18 (6 at 8.52 Å, parallel); U–U −0.12 (6 at 8.52 Å, parallel).", "All of one atom's couplings add up to: U +1.19, Mo +13.0 meV. In such a sum each counts as positive where it favours this order. In the model, parallel spins lie 7.9 meV per spin above this order, with the structure held.", "In the model this order is stable against every small turn, so no spiral, canting or other order lies lower.", "In a classical Monte Carlo (UppASD) it orders at 20 K, against 44 K in mean field. Near its ordering temperature its more weakly coupled spins have lost most of their order, which loosens the ties among the rest. So that temperature is from a second Monte Carlo, on a larger sample that is shaped for the stiffness left there. It is only an estimate, and may be the temperature at which the order spreads across one of that sample's layers. Couplings that oppose this order cancel 51% of those that favour it. The Monte Carlo's figure is sensitive to errors in that share. The Curie–Weiss temperature is −87 K for these classical spins.", "Magnons, by UppASD's linear spin-wave theory without anisotropy: their band is 17 meV wide, and long waves travel at 2.4 km/s in the fastest direction and 1.3 in the slowest.", "With the same couplings, quantum spins that all had one S would have mean-field and Curie–Weiss temperatures (S + 1)/S times as large as these classical ones. But the model's moments differ in size, and if the real spins do too, no such factor holds.", "The remaining notes are on the crystal's structure and ground state.", "The lowest calculated mixture of competing phases rests on the fitted energy of Mo, with which that metal's compounds are usually off by 0.1 eV for each of its atoms, and seldom by over 0.3. Alloys and other metal-rich compounds of Mo are left out in r²SCAN+U, and one of them might lower the mixture."]}, "run_times": {"this_property": ["r²SCAN+U single point, 11 runs (spin-polarised): from 18 s (10 atoms, 4×4×4 k-mesh) to 84 s (20 atoms, 32 k-points) on 4 vCPUs (Intel Xeon), summing to 8.9 min.", "UppASD, classical Heisenberg Monte Carlo temperature scan with the model's ground state and spin waves (4 spins and 52 couplings per cell, supercells of some thousands of spins): 15 s on 16 vCPUs (AMD EPYC).", "UppASD, classical Heisenberg Monte Carlo temperature scan on a larger sample (a supercell of some tens of thousands of spins): 1.9 min on 16 vCPUs (AMD EPYC).", "Together these used 71 vCPU-minutes."]}}